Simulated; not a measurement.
{"formula": "Ir2Cu2Zn5", "space_group": "P-1", "property": "optical response and colour of a metal", "method": {"name": "r²SCAN", "program": "dft", "known_error": "In our tests on 21 metals, its reflectance near 633 nm missed the measured one by 4 percentage points in the median, but by 19 to 28 in copper, TiN and AuAl₂, and in an earlier test by 38 in VN."}, "notes": ["The spectrum is that of independent particles, without local fields or spin–orbit coupling. The free electrons' damping isn't calculated, but taken as 0.1 eV. The transitions between bands are smeared by 0.1 eV, and their lifetimes, which would smooth peaks and dips, are left out.", "A reflectance is a flat surface's at normal incidence, and the colour is that of its mirror reflection in daylight. They and ε are means over polarisations. The film is free-standing and has that mean ε, and the sunlight is AM1.5G. The sphere is far smaller than the wavelength, and a value for a range is a mean over photon energy.", "r²SCAN puts the filled d bands of Cu too high, so any transitions from them begin too low, in a true metal by some tenths of an eV.", "The lowest plasmon is taken as the first energy at which ε₁ rises through zero with an ε₂ under 2, or under 5 if that zero is sharp. The strongest peak of energy loss can lie far higher. Over 8 eV ε₁ often grazes zero, so the plasmon can be many eV wide, and another zero could have counted. Its energy hasn't been tested against measurement."], "values": {"unscreened_plasma_energy_of_free_electrons_eV": 4.9, "least_unscreened_plasma_energy_over_polarisations_eV": 3.6, "polarisation_of_plasmon_and_onset": "in the direction in which the crystal conducts best", "lowest_plasmon_eV": 16.11, "interband_onset_eV": null, "reflectance_percent": {"450 nm": 53, "550 nm": 58, "633 nm": 57, "650 nm": 57}, "permittivity_at_633_nm": {"ε1": -0.7, "ε2": 23}, "interband_ε2": {"0.5 eV": 46, "0.75 eV": 35, "1 eV": 36, "1.25 eV": 29, "1.5 eV": 22, "2 eV": 22, "3 eV": 12, "5 eV": 8.8}, "plasmonic_quality_−ε1/ε2_at_633_nm": 0.03, "colour_CIELAB": {"L*": 80, "a*": -2, "b*": 4, "C*": 4}, "sunlight_absorbed_by_an_opaque_piece_percent": 40, "daylight_through_a_10_nm_film_percent": 21, "width_of_hyperbolic_range_eV": 0.0, "absorption_of_a_small_sphere_in_water_um2_per_um3": {"400 to 700 nm": 16, "700 to 1350 nm": 5.0}, "mean_interband_ε2_from_800_to_2500_nm": 33}, "structure": {"cell": {"a": 4.531, "b": 4.586, "c": 6.805, "alpha": 74.34, "beta": 81.45, "gamma": 60.81}, "sites": [["Ir", "2i", 0.3014, 0.5699, 0.3268], ["Cu", "2i", 0.3348, 0.3335, 1.0002], ["Zn", "1a", 0, 0, 0], ["Zn", "2i", 0.0276, 0.762, 0.672], ["Zn", "2i", 0.362, 0.1046, 0.6705]], "relaxed_in": "r²SCAN", "starting_structure": "a calculated one from the Alexandria database"}, "ground_state": {"method": "r²SCAN", "program": "dft", "energy_above_hull_meV_per_atom": 51, "magnetic_order": "none"}, "notes_on_the_results": {"notes": ["The free electrons' plasma energy is 4.90 eV (5.6 at 7° from b, 5.2 nearly perpendicular to the bc plane and 3.6 at 11° from c). The plasmon is given for light polarised in the direction in which the crystal conducts best. With the transitions between bands, the lowest plasmon lies at 16.11 eV, where that polarisation's ε₁ rises through zero and ε₂, with the free electrons' part, is 1.2.", "For light polarised in the direction in which the crystal conducts best, the ε₂ of the transitions between bands is already over 1 at 0.3 eV, the lowest energy that is looked at, so no onset is given. A clear window, in which it stays under 1 just above the plasmon, is looked for only where the plasmon lies under 5 eV.", "At 633 nm, by axis, ε is −5.2 + 21i at 31° from a, −1.9 + 21i at 42° from b and 5.0 + 27i at 48° from c. Depending on the polarisation, the reflectance runs from 55 to 59%, a contrast of 4 points.", "The absorption of a small sphere of it in water has no strong, clear peak between 0.5 and 5 eV, but rises to 55 μm² per μm³ by 5 eV. The sphere's plasmon needs ε₁ near −3.5 and a small ε₂.", "From 0.62 eV to 5.35 eV, ε₁ is negative for one polarisation and positive for another. But to count as hyperbolic it has to be larger in size than ε₂ in both, and no such range is 0.05 eV wide. Within that stretch it comes nearest at 0.84 eV, where ε is −38 + 40i at 8° from b and 15 + 37i nearly perpendicular to the ab plane."]}, "run_times": {"this_property": ["r²SCAN single point with independent-particle optics (9 atoms, 576 k-points, 144-point k-mesh for the optics, 115 bands, k·p interpolation between the k-points): 62 s on 16 vCPUs (AMD EPYC)."]}}